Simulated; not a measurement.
{"formula": "LaTiSi", "space_group": "P4/nmm", "property": "relaxed structure and formation energy", "method": {"name": "r²SCAN", "program": "dft", "known_error": "On alloys and other crystals with few anions or none in our tests, it missed measured formation enthalpies by 0.05 eV per atom and volumes by 1.5% on average. Its competing phases and elements may have used any of our builds. Put on one zero, their energies agreed within 0.13 meV per atom in nine of ten, but about one magnetic run in fifty ended in another state."}, "notes": ["A learned potential took the relaxation's first steps, and DFT finished it. No distortion of lower symmetry was looked for, except any that an order of spins or orbitals brings, so the crystal may be unstable against one.", "The hull is built from a list of measured and predicted phases of these elements, in the same method. Most of those were relaxed by a learned potential and then loosely by DFT, which in a few left the potential's cell as it was.", "In our tests the cohesive energies of 22 transition metals missed by 0.4 eV per atom on average, and a compound carries its elements' errors in proportion.", "The states at the Fermi level are averaged over about 0.1 eV.", "Our list of phases has no other structure of this formula, so none was compared.", "r²SCAN can give a metal moments that are too large, or that the real one lacks, and can choose the wrong order."], "caution": "Some of these results are doubtful; see the notes after them.", "structure": {"origin_choice": 2, "cell": {"a": 4.126, "c": 8.242}, "sites": [["La", "2c", 0.25, 0.25, 0.3477], ["Ti", "2a", 0.75, 0.25, 0], ["Si", "2c", 0.25, 0.25, 0.7932]], "relaxed_in": "r²SCAN", "before_relaxation": {"source": "a calculated one from the Alexandria database", "space_group": "P4/nmm", "origin_choice": 2, "cell": {"a": 4.154, "c": 7.863}, "sites": [["La", "2c", 0.25, 0.25, 0.3493], ["Ti", "2a", 0.75, 0.25, 0], ["Si", "2c", 0.25, 0.25, 0.7879]]}}, "values": {"formation_energy_eV_per_atom": -0.646, "energy_above_hull_meV_per_atom": 23, "cohesive_energy_eV_per_atom": 5.07, "band_gap_eV": 0.0, "states_at_fermi_level_per_eV_per_atom": 0.5, "unenhanced_sommerfeld_coefficient_mJ_per_K2_per_mol_of_atoms": 1.18, "density_g_per_cm3": 5.09, "volume_Å3_per_atom": 23.39, "magnetic_order": "antiferromagnetic", "kind_of_order_is_decided_in_this_method": true, "net_moment_μB_per_formula_unit": 0.0, "dimensions_of_bonding": 3, "is_polar": false, "nearest_neighbours_Å": {"Ti–Si": 2.68, "La–Si": 3.14}, "neighbours": {"La": "5 Si (4 at 3.14 and 1 at 3.67 Å), 4 Ti at 3.53 Å and 4 La at 3.85 Å", "Ti": "4 Si at 2.68 Å, 4 Ti at 2.92 Å and 4 La at 3.53 Å", "Si": "4 Ti at 2.68 Å and 5 La (4 at 3.14 and 1 at 3.67 Å)"}, "lowest_mixture_of_other_formulas": [{"formula": "Ti5Si3", "space_group": "P6_3/mcm", "share_of_atoms": 0.533, "formation_energy_eV_per_atom": -0.802, "structure_is_from": "the Materials Project"}, {"formula": "La5Si3", "space_group": "I4/mcm", "share_of_atoms": 0.356, "formation_energy_eV_per_atom": -0.676, "structure_is_from": "the Materials Project"}, {"formula": "La", "share_of_atoms": 0.111}], "energy_above_that_mixture_meV_per_atom": 23}, "notes_on_the_results": {"notes": ["The formation energy is relative to double hcp La, ω-Ti (lower in r²SCAN than its usual form) and diamond Si.", "In its magnetic order, a distortion shifts atoms by up to 0.03 Å, which is averaged out in the structure that is given."]}, "run_times": {"relaxation_and_ground_state": ["The learned potential PET-MAD, first guess at the structure, which DFT may not use (6 atoms): 15 s on 4 vCPUs (AMD EPYC).", "r²SCAN single point, 9 runs: from 8 s (6 atoms, 294 k-points, light settings) to 29 s (12 atoms, 196 k-points, spin-polarised, light settings) on 4 vCPUs (AMD EPYC), summing to 2.6 min.", "r²SCAN single point, 8 runs (spin-polarised): from 7 s (12 atoms, 147 k-points, light settings) to 43 s (24 atoms, 144 k-points) on 16 vCPUs (AMD EPYC), summing to 2.8 min.", "r²SCAN relaxation, 4 runs (spin-polarised): from 14 s (6 atoms, 294 k-points, 6 steps) to 59 s (24 atoms, 80 k-points, 5 steps) on 16 vCPUs (AMD EPYC), summing to 1.7 min.", "r²SCAN single point (6 atoms, 294 k-points, spin-polarised, light settings): 2.3 min on 4 vCPUs (AMD EPYC).", "r²SCAN single point with band energies (24 atoms, 144 k-points, bands at 104 k-points, spin-polarised): 1.8 min on 16 vCPUs (AMD EPYC).", "Together these used 2.0 vCPU-hours."]}}